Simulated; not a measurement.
{"formula": "Y4Bi3P", "space_group": "Cmmm", "property": "relaxed structure and formation energy", "method": {"name": "r²SCAN+rVV10", "program": "dft"}, "notes": ["A learned potential took the relaxation's first steps, and DFT finished it. No distortion of lower symmetry was looked for, except any that an order of spins or orbitals brings, so the crystal may be unstable against one.", "The values with spin–orbit coupling rest on a further run, with no atom moved. All the others leave it out.", "The hull is built from a list of measured and predicted phases of these elements, in the same method. Most of those were relaxed by a learned potential and then loosely by DFT, which in a few left the potential's cell as it was.", "In our tests the cohesive energies of 22 transition metals missed by 0.4 eV per atom on average, and a compound carries its elements' errors in proportion.", "Without spin–orbit coupling, which lowers free atoms of Tl, Pb, Bi and Po, the cohesive energy is too high.", "The states at the Fermi level are averaged over about 0.1 eV.", "A label such as Y1 counts that element's sites, in the structure's order.", "Our list of phases has no other structure of this formula, so none was compared."], "structure": {"cell": {"a": 8.726, "b": 12.28, "c": 4.317}, "sites": [["Y", "4g", 0.231, 0, 0], ["Y", "4j", 0, 0.2394, 0.5], ["Bi", "2c", 0.5, 0, 0.5], ["Bi", "4e", 0.25, 0.25, 0], ["P", "2d", 0, 0, 0.5]], "relaxed_in": "r²SCAN+rVV10", "before_relaxation": {"source": "a calculated one from the Alexandria database", "space_group": "Cmmm", "cell": {"a": 8.809, "b": 12.358, "c": 4.33}, "sites": [["Y", "4g", 0.2284, 0, 0], ["Y", "4j", 0, 0.2376, 0.5], ["Bi", "2c", 0.5, 0, 0.5], ["Bi", "4e", 0.25, 0.25, 0], ["P", "2d", 0, 0, 0.5]]}}, "values": {"formation_energy_eV_per_atom": -1.266, "energy_above_hull_meV_per_atom": 61, "cohesive_energy_eV_per_atom": 4.84, "band_gap_eV": 0.0, "states_at_fermi_level_per_eV_per_atom": 0.13, "unenhanced_sommerfeld_coefficient_mJ_per_K2_per_mol_of_atoms": 0.3, "density_g_per_cm3": 7.28, "volume_Å3_per_atom": 28.91, "magnetic_order": "none", "formation_energy_with_spin_orbit_eV_per_atom": -1.257, "band_gap_with_spin_orbit_eV": 0.0, "states_at_fermi_level_with_spin_orbit_per_eV_per_atom": 0.15, "dimensions_of_bonding": 3, "is_polar": false, "nearest_neighbours_Å": {"Y–P": 2.94, "Y–Bi": 3.07}, "neighbours": {"Y1": "2 P at 2.95 Å and 4 Bi (2 at 3.07 and 2 at 3.19 Å)", "Y2": "1 P at 2.94 Å and 5 Bi (4 at 3.07 and 1 at 3.20 Å)", "Bi1": "6 Y (4 at 3.19 and 2 at 3.20 Å) [octahedron, angles 85 to 95°]", "Bi2": "6 Y at 3.07 Å [octahedron, angles 85 to 95°]", "P": "6 Y (2 at 2.94 and 4 at 2.95 Å) [PY₆ octahedron, angles 86 to 94°]"}, "lowest_mixture_of_other_formulas": [{"formula": "YBi", "space_group": "Fm-3m", "share_of_atoms": 0.75, "formation_energy_eV_per_atom": -1.141, "structure_is_from": "the Materials Project"}, {"formula": "YP", "space_group": "Fm-3m", "share_of_atoms": 0.25, "formation_energy_eV_per_atom": -1.885, "structure_is_from": "the Materials Project"}], "energy_above_that_mixture_meV_per_atom": 61}, "notes_on_the_results": {"notes": ["The formation energy is relative to hcp Y (ferromagnetic in r²SCAN+rVV10, unlike the real metal; the moments lower that metal by about 40 meV per Y atom), rhombohedral Bi and black P (measured enthalpies usually start from red P or else from white P, which lies higher).", "No lower state came from starting with parallel spins.", "Its electrons could fill whole bands, but these overlap the next by at least 1.02 eV."], "on_the_method": {"known_error": "On compounds with a large volume per atom in our tests, it missed measured formation enthalpies by 0.06 eV per atom and volumes by 1.7% on average. Its competing phases and elements may have used any of our builds. Put on one zero, their energies agreed within 0.13 meV per atom in nine of ten, but about one magnetic run in fifty ended in another state."}}, "run_times": {"relaxation_and_ground_state": ["The learned potential PET-MAD, first guess at the structure, which DFT may not use (8 atoms): 15 s on 4 vCPUs (AMD EPYC).", "r²SCAN+rVV10 single point, 4 runs (8 atoms): from 8 s (128 k-points, light settings) to 18 s (128 k-points, spin-polarised, light settings) on 4 vCPUs (AMD EPYC), summing to 47 s.", "r²SCAN+rVV10 single point (8 atoms, 384 k-points): 7 s on 16 vCPUs (AMD EPYC).", "r²SCAN+rVV10 relaxation (8 atoms, 168 k-points, 5 steps): 8 s on 16 vCPUs (AMD EPYC).", "r²SCAN+rVV10 single point with band energies (8 atoms, 224 k-points, bands at 183 k-points): 9 s on 16 vCPUs (AMD EPYC).", "r²SCAN+rVV10 single point with density of states (8 atoms, 105 k-points, 840-point k-mesh for the density of states): 15 s on 16 vCPUs (AMD EPYC).", "r²SCAN+rVV10+SOC single point with density of states (8 atoms, 105 k-points, 840-point k-mesh for the density of states): 21 s on 16 vCPUs (AMD EPYC).", "Together these used 20 vCPU-minutes."]}}